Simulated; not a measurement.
{"material": "amorphous La₀.₈Al₀.₂O₁.₂₉N₀.₁₄ on 4H-SiC", "family": "amorphous insulators on GaN and silicon carbide", "design": {"channel": "4H-SiC", "host": "La", "guest": "Al", "share": 0.2, "nitrogen": 0.1}, "what": "one periodic stack of partly crystallised La₀.₈Al₀.₂O₁.₂₉N₀.₁₄ and 4H-SiC(0001), with two interfaces", "formula": "Al7La29C120H24N6O57Si120", "method": "Quenched from the melt with the learned potential PET-MAD, and partly relaxed in r²SCAN with the channel's inner planes held. The barriers use this stack's line-up, HSE06 edges for the channel, and dielectric-dependent PBE0 edges for the vibrating glass. The channel is two mirrored halves, whose backs are capped with hydrogen and face each other across a gap.", "check_against_measurements": {"summary": "Barriers for holes were compared with 18 photoemission values from three groups, mostly of simple oxides on GaN. A change of insulator within one group's values was 0.63 eV off, against 1.03 eV for predicting no change, but among the metal oxides alone it was hardly better than predicting no change. Barriers for electrons failed the same check (1.6 eV off, no better than no change), and oxynitrides, the interface's own dipole and the other properties are unchecked.", "properties": {"barrier for holes": {"bar": "missed, with an error in a change of 0.63 eV, where 0.5 was allowed and predicting no change gives 1.03", "least_change_taken_as_resolved": "0.65 eV"}}, "failed": {"barrier for electrons": "an error in a change of 1.63 eV, against a bar of 0.50 and 1.60 for predicting no change"}}, "known_limit": "Against 12 measured cases on GaN and SiC, ten of this method's conduction edges were within about 0.8 eV, as often high as low. MgO's was about 3 eV too low, and that of an oxide of Al and Ti 1.5 eV too high. So a change in the barrier for electrons between insulators was no better than predicting none.", "caveats": ["By our own rule, a cell is partly crystallised if its cations' strongest Bragg peak is over half a perfect crystal's. Glassy ones have 0.15 to 0.4 of it, and some lie between.", "The hybrid's gaps of these glasses can miss those of real films by about 2 eV either way. Silica's is 9.9 eV against a measured 8.9 (Afanas'ev and Stesmans, 2000), and MgO's barriers on GaN are 2.3 eV for holes and 0.1 for electrons, against a measured 1.2 and 2.8 (Supardan and colleagues, 2019)."], "quench_ps": 13.8, "partly_crystallised": true, "strongest_bragg_peak_of_the_cations": 0.643, "barriers_ev": {"electrons": 0.217, "holes": 0.821}, "r2scan_gap_at_one_k_point_ev": 1.272, "largest_force_left_ev_angstrom": 0.263, "structure_from_learned_potential": {"lattice_angstrom": [[9.228, 5.328, 0.0], [-9.228, 5.328, 0.0], [0.0, 0.0, 46.121]], "sites_fractional": [["Si", 0.0041, 0.5131, 0.5959], ["Si", 0.1728, 0.8376, 0.5932], ["Si", 0.9999, 0.0017, 0.5957], ["Si", 0.1651, 0.338, 0.5947], ["Si", 0.3346, 0.6696, 0.5956], ["Si", 0.3347, 0.17, 0.5963], ["Si", 0.5018, 0.4962, 0.5938], ["Si", 0.6672, 0.8363, 0.5962], ["Si", 0.5015, 0.002, 0.5956], ["Si", 0.6691, 0.3313, 0.5934], ["Si", 0.8308, 0.6664, 0.5865], ["Si", 0.8388, 0.174, 0.5935], ["C", 0.171, 0.6714, 0.5801], ["C", 0.3371, 0.0056, 0.581], ["C", 0.1667, 0.1691, 0.582], ["C", 0.3354, 0.5016, 0.5816], ["C", 0.5014, 0.8353, 0.5815], ["C", 0.5013, 0.3316, 0.5803], ["C", 0.6639, 0.669, 0.5803], ["C", 0.8343, 0.0021, 0.5816], ["C", 0.6683, 0.1653, 0.5802], ["C", 0.8333, 0.5005, 0.5795], ["C", 0.0015, 0.8358, 0.5804], ["C", 0.0023, 0.3417, 0.5803], ["Si", 0.1678, 0.6671, 0.5397], ["Si", 0.3346, 0.0014, 0.54], ["Si", 0.1666, 0.1672, 0.5404], ["Si", 0.3332, 0.5001, 0.5401], ["Si", 0.5001, 0.8339, 0.5403], ["Si", 0.4994, 0.3322, 0.5397], ["Si", 0.6655, 0.6671, 0.539], ["Si", 0.8333, 0.0005, 0.5402], ["Si", 0.6665, 0.1657, 0.5396], ["Si", 0.8335, 0.4994, 0.5388], ["Si", 0.0007, 0.8342, 0.539], ["Si", 0.0006, 0.3352, 0.5397], ["C", 0.1667, 0.5, 0.5261], ["C", 0.3333, 0.8333, 0.5261], ["C", 0.1667, 1.0, 0.5261], ["C", 0.3333, 0.3333, 0.5261], ["C", 0.5, 0.6667, 0.5261], ["C", 0.5, 0.1667, 0.5261], ["C", 0.6667, 0.5, 0.5261], ["C", 0.8333, 0.8333, 0.5261], ["C", 0.6667, 1.0, 0.5261], ["C", 0.8333, 0.3333, 0.5261], ["C", 0.0, 0.6667, 0.5261], ["C", 0.0, 0.1667, 0.5261], ["Si", 0.1667, 0.5, 0.485], ["Si", 0.3333, 0.8333, 0.485], ["Si", 0.1667, 1.0, 0.485], ["Si", 0.3333, 0.3333, 0.485], ["Si", 0.5, 0.6667, 0.485], ["Si", 0.5, 0.1667, 0.485], ["Si", 0.6667, 0.5, 0.485], ["Si", 0.8333, 0.8333, 0.485], ["Si", 0.6667, 1.0, 0.485], ["Si", 0.8333, 0.3333, 0.485], ["Si", 0.0, 0.6667, 0.485], ["Si", 0.0, 0.1667, 0.485], ["C", 0.1667, 0.6667, 0.4713], ["C", 0.3333, 0.0, 0.4713], ["C", 0.1667, 0.1667, 0.4713], ["C", 0.3333, 0.5, 0.4713], ["C", 0.5, 0.8333, 0.4713], ["C", 0.5, 0.3333, 0.4713], ["C", 0.6667, 0.6667, 0.4713], ["C", 0.8333, 0.0, 0.4713], ["C", 0.6667, 0.1667, 0.4713], ["C", 0.8333, 0.5, 0.4713], ["C", 0.0, 0.8333, 0.4713], ["C", 0.0, 0.3333, 0.4713], ["Si", 0.1667, 0.6667, 0.4304], ["Si", 0.3333, 0.0, 0.4304], ["Si", 0.1667, 0.1667, 0.4304], ["Si", 0.3333, 0.5, 0.4304], ["Si", 0.5, 0.8333, 0.4304], ["Si", 0.5, 0.3333, 0.4304], ["Si", 0.6667, 0.6667, 0.4304], ["Si", 0.8333, 0.0, 0.4304], ["Si", 0.6667, 0.1667, 0.4304], ["Si", 0.8333, 0.5, 0.4304], ["Si", 0.0, 0.8333, 0.4304], ["Si", 0.0, 0.3333, 0.4304], ["C", 1.0, 0.5, 0.4169], ["C", 0.1667, 0.8333, 0.4169], ["C", 0.0, 0.0, 0.4169], ["C", 0.1667, 0.3333, 0.4169], ["C", 0.3333, 0.6667, 0.4169], ["C", 0.3333, 0.1667, 0.4169], ["C", 0.5, 0.5, 0.4169], ["C", 0.6667, 0.8333, 0.4169], ["C", 0.5, 1.0, 0.4169], ["C", 0.6667, 0.3333, 0.4169], ["C", 0.8333, 0.6667, 0.4169], ["C", 0.8333, 0.1667, 0.4169], ["Si", 1.0, 0.5, 0.3758], ["Si", 0.1667, 0.8333, 0.3758], ["Si", 0.0, 0.0, 0.3758], ["Si", 0.1667, 0.3333, 0.3758], ["Si", 0.3333, 0.6667, 0.3758], ["Si", 0.3333, 0.1667, 0.3758], ["Si", 0.5, 0.5, 0.3758], ["Si", 0.6667, 0.8333, 0.3758], ["Si", 0.5, 1.0, 0.3758], ["Si", 0.6667, 0.3333, 0.3758], ["Si", 0.8333, 0.6667, 0.3758], ["Si", 0.8333, 0.1667, 0.3758], ["C", 0.1667, 0.6667, 0.3621], ["C", 0.3333, 0.0, 0.3621], ["C", 0.1667, 0.1667, 0.3621], ["C", 0.3333, 0.5, 0.3621], ["C", 0.5, 0.8333, 0.3621], ["C", 0.5, 0.3333, 0.3621], ["C", 0.6667, 0.6667, 0.3621], ["C", 0.8333, 0.0, 0.3621], ["C", 0.6667, 0.1667, 0.3621], ["C", 0.8333, 0.5, 0.3621], ["C", 0.0, 0.8333, 0.3621], ["C", 0.0, 0.3333, 0.3621], ["H", 0.1667, 0.6667, 0.3389], ["H", 0.3333, 0.0, 0.3389], ["H", 0.1667, 0.1667, 0.3389], ["H", 0.3333, 0.5, 0.3389], ["H", 0.5, 0.8333, 0.3389], ["H", 0.5, 0.3333, 0.3389], ["H", 0.6667, 0.6667, 0.3389], ["H", 0.8333, 0.0, 0.3389], ["H", 0.6667, 0.1667, 0.3389], ["H", 0.8333, 0.5, 0.3389], ["H", 0.0, 0.8333, 0.3389], ["H", 0.0, 0.3333, 0.3389], ["Si", 0.0037, 0.5008, 0.9992], ["Si", 0.1669, 0.836, 0.9973], ["Si", 0.0002, 0.0053, 0.9996], ["Si", 0.1683, 0.3333, 0.004], ["Si", 0.3348, 0.6643, 0.9985], ["Si", 0.3305, 0.1677, 0.9996], ["Si", 0.5017, 0.4945, 0.0009], ["Si", 0.669, 0.8294, 0.9985], ["Si", 0.5007, 0.9969, 0.0], ["Si", 0.6592, 0.3243, 0.9993], ["Si", 0.8295, 0.6581, 0.9987], ["Si", 0.834, 0.167, 0.9985], ["C", 0.1688, 0.669, 0.0123], ["C", 0.3328, 0.9999, 0.0127], ["C", 0.1663, 0.1657, 0.0149], ["C", 0.3358, 0.5006, 0.014], ["C", 0.5003, 0.8297, 0.013], ["C", 0.4981, 0.3286, 0.0146], ["C", 0.6673, 0.663, 0.0138], ["C", 0.8329, 0.0009, 0.0133], ["C", 0.6672, 0.1637, 0.0135], ["C", 0.832, 0.4935, 0.0127], ["C", 0.9982, 0.8326, 0.0117], ["C", 0.9995, 0.3331, 0.0136], ["Si", 0.1673, 0.6678, 0.0538], ["Si", 0.333, 0.9997, 0.0539], ["Si", 0.1666, 0.1665, 0.0552], ["Si", 0.3338, 0.5005, 0.0549], ["Si", 0.5, 0.8325, 0.054], ["Si", 0.4999, 0.3323, 0.0548], ["Si", 0.6672, 0.6664, 0.0544], ["Si", 0.8329, 0.0001, 0.0541], ["Si", 0.667, 0.1661, 0.0543], ["Si", 0.8329, 0.4988, 0.054], ["Si", 0.9995, 0.8331, 0.0535], ["Si", 0.9996, 0.3331, 0.0547], ["C", 0.1667, 0.5, 0.0681], ["C", 0.3333, 0.8333, 0.0681], ["C", 0.1667, 1.0, 0.0681], ["C", 0.3333, 0.3333, 0.0681], ["C", 0.5, 0.6667, 0.0681], ["C", 0.5, 0.1667, 0.0681], ["C", 0.6667, 0.5, 0.0681], ["C", 0.8333, 0.8333, 0.0681], ["C", 0.6667, 1.0, 0.0681], ["C", 0.8333, 0.3333, 0.0681], ["C", 0.0, 0.6667, 0.0681], ["C", 0.0, 0.1667, 0.0681], ["Si", 0.1667, 0.5, 0.1092], ["Si", 0.3333, 0.8333, 0.1092], ["Si", 0.1667, 1.0, 0.1092], ["Si", 0.3333, 0.3333, 0.1092], ["Si", 0.5, 0.6667, 0.1092], ["Si", 0.5, 0.1667, 0.1092], ["Si", 0.6667, 0.5, 0.1092], ["Si", 0.8333, 0.8333, 0.1092], ["Si", 0.6667, 1.0, 0.1092], ["Si", 0.8333, 0.3333, 0.1092], ["Si", 0.0, 0.6667, 0.1092], ["Si", 0.0, 0.1667, 0.1092], ["C", 0.1667, 0.6667, 0.1229], ["C", 0.3333, 0.0, 0.1229], ["C", 0.1667, 0.1667, 0.1229], ["C", 0.3333, 0.5, 0.1229], ["C", 0.5, 0.8333, 0.1229], ["C", 0.5, 0.3333, 0.1229], ["C", 0.6667, 0.6667, 0.1229], ["C", 0.8333, 0.0, 0.1229], ["C", 0.6667, 0.1667, 0.1229], ["C", 0.8333, 0.5, 0.1229], ["C", 0.0, 0.8333, 0.1229], ["C", 0.0, 0.3333, 0.1229], ["Si", 0.1667, 0.6667, 0.1638], ["Si", 0.3333, 0.0, 0.1638], ["Si", 0.1667, 0.1667, 0.1638], ["Si", 0.3333, 0.5, 0.1638], ["Si", 0.5, 0.8333, 0.1638], ["Si", 0.5, 0.3333, 0.1638], ["Si", 0.6667, 0.6667, 0.1638], ["Si", 0.8333, 0.0, 0.1638], ["Si", 0.6667, 0.1667, 0.1638], ["Si", 0.8333, 0.5, 0.1638], ["Si", 0.0, 0.8333, 0.1638], ["Si", 0.0, 0.3333, 0.1638], ["C", 1.0, 0.5, 0.1773], ["C", 0.1667, 0.8333, 0.1773], ["C", 0.0, 0.0, 0.1773], ["C", 0.1667, 0.3333, 0.1773], ["C", 0.3333, 0.6667, 0.1773], ["C", 0.3333, 0.1667, 0.1773], ["C", 0.5, 0.5, 0.1773], ["C", 0.6667, 0.8333, 0.1773], ["C", 0.5, 1.0, 0.1773], ["C", 0.6667, 0.3333, 0.1773], ["C", 0.8333, 0.6667, 0.1773], ["C", 0.8333, 0.1667, 0.1773], ["Si", 1.0, 0.5, 0.2184], ["Si", 0.1667, 0.8333, 0.2184], ["Si", 0.0, 0.0, 0.2184], ["Si", 0.1667, 0.3333, 0.2184], ["Si", 0.3333, 0.6667, 0.2184], ["Si", 0.3333, 0.1667, 0.2184], ["Si", 0.5, 0.5, 0.2184], ["Si", 0.6667, 0.8333, 0.2184], ["Si", 0.5, 1.0, 0.2184], ["Si", 0.6667, 0.3333, 0.2184], ["Si", 0.8333, 0.6667, 0.2184], ["Si", 0.8333, 0.1667, 0.2184], ["C", 0.1667, 0.6667, 0.232], ["C", 0.3333, 0.0, 0.232], ["C", 0.1667, 0.1667, 0.232], ["C", 0.3333, 0.5, 0.232], ["C", 0.5, 0.8333, 0.232], ["C", 0.5, 0.3333, 0.232], ["C", 0.6667, 0.6667, 0.232], ["C", 0.8333, 0.0, 0.232], ["C", 0.6667, 0.1667, 0.232], ["C", 0.8333, 0.5, 0.232], ["C", 0.0, 0.8333, 0.232], ["C", 0.0, 0.3333, 0.232], ["H", 0.1667, 0.6667, 0.2552], ["H", 0.3333, 0.0, 0.2552], ["H", 0.1667, 0.1667, 0.2552], ["H", 0.3333, 0.5, 0.2552], ["H", 0.5, 0.8333, 0.2552], ["H", 0.5, 0.3333, 0.2552], ["H", 0.6667, 0.6667, 0.2552], ["H", 0.8333, 0.0, 0.2552], ["H", 0.6667, 0.1667, 0.2552], ["H", 0.8333, 0.5, 0.2552], ["H", 0.0, 0.8333, 0.2552], ["H", 0.0, 0.3333, 0.2552], ["La", 0.1287, 0.6133, 0.7645], ["O", 0.503, 0.0016, 0.6313], ["La", 0.0941, 0.2719, 0.9358], ["O", 0.0104, 0.0319, 0.9646], ["O", 0.9991, 0.0421, 0.763], ["La", 0.4241, 0.1094, 0.9316], ["O", 0.5346, 0.325, 0.8021], ["O", 0.3156, 0.172, 0.9647], ["O", 0.9533, 0.8247, 0.8424], ["La", 0.1482, 0.1712, 0.6661], ["O", 0.6793, 0.3233, 0.6279], ["O", 0.1889, 0.6853, 0.8706], ["O", 0.585, 0.1548, 0.6977], ["O", 0.3379, 0.6722, 0.6311], ["O", 0.2273, 0.1067, 0.8082], ["O", 0.1682, 0.842, 0.9615], ["La", 0.128, 0.2581, 0.7906], ["La", 0.5482, 0.3184, 0.6646], ["La", 0.4668, 0.7396, 0.7318], ["O", 0.6899, 0.5273, 0.8608], ["O", 0.1699, 0.8413, 0.628], ["O", 0.5139, 0.8346, 0.6836], ["O", 0.7469, 0.5603, 0.6767], ["La", 0.1325, 0.0575, 0.8604], ["La", 0.8633, 0.1855, 0.872], ["O", 0.5048, 0.9974, 0.9647], ["O", 0.6977, 0.6021, 0.774], ["O", 0.8557, 0.1964, 0.7896], ["La", 0.6897, 0.7601, 0.8575], ["O", 0.0973, 0.8603, 0.6855], ["O", 0.5417, 0.571, 0.7134], ["La", 0.7757, 0.6023, 0.7241], ["Al", 0.3969, 0.1367, 0.7954], ["O", 0.8569, 0.1931, 0.6292], ["Al", 0.1285, 0.4583, 0.7064], ["O", 0.5165, 0.491, 0.6287], ["Al", 0.9044, 0.3616, 0.807], ["O", 0.9891, 0.0552, 0.7026], ["O", 0.6569, 0.2222, 0.8996], ["Al", 0.3729, 0.3977, 0.7236], ["O", 0.6583, 0.9615, 0.7462], ["La", 0.9065, 0.838, 0.9337], ["N", 0.3313, 0.4296, 0.7608], ["La", 0.8226, 0.4235, 0.9316], ["La", 0.4793, 0.5801, 0.7971], ["N", 0.2219, 0.6567, 0.7124], ["O", 0.3324, 0.6493, 0.9629], ["O", 0.1475, 0.3429, 0.6305], ["Al", 0.6819, 0.4293, 0.7793], ["O", 0.698, 0.8184, 0.8056], ["La", 0.5745, 0.2816, 0.8559], ["La", 0.6693, 0.9857, 0.9322], ["O", 0.8614, 0.4788, 0.7882], ["O", 0.9601, 0.6692, 0.9076], ["Al", 0.5043, 0.1983, 0.7282], ["La", 0.9359, 0.7332, 0.6494], ["O", 0.8246, 0.6386, 0.9635], ["O", 0.4218, 0.8797, 0.911], ["O", 0.0815, 0.2307, 0.844], ["O", 0.0054, 0.7579, 0.7521], ["O", 0.4657, 0.0576, 0.8203], ["O", 0.2658, 0.4178, 0.6946], ["La", 0.9434, 0.6068, 0.8603], ["N", 0.3661, 0.2294, 0.7091], ["La", 0.2116, 0.4747, 0.8647], ["O", 0.2988, 0.4191, 0.9058], ["N", 0.004, 0.387, 0.9021], ["O", 0.3489, 0.0894, 0.8789], ["N", 0.676, 0.8247, 0.9621], ["O", 0.6563, 0.9727, 0.8537], ["O", 0.3985, 0.7446, 0.7798], ["La", 0.8783, 0.143, 0.7337], ["O", 0.9884, 0.0733, 0.9004], ["La", 0.6813, 0.0467, 0.6644], ["O", 0.6374, 0.303, 0.9642], ["La", 0.6186, 0.9818, 0.7958], ["O", 0.3367, 0.1807, 0.6317], ["La", 0.1455, 0.9919, 0.7291], ["O", 0.9869, 0.3297, 0.682], ["O", 0.6979, 0.7957, 0.9052], ["O", 0.6671, 0.8298, 0.6316], ["Al", 0.997, 0.3671, 0.6449], ["La", 0.283, 0.8087, 0.6681], ["O", 0.8435, 0.1811, 0.9628], ["La", 0.4091, 0.8892, 0.8619], ["O", 0.4408, 0.6446, 0.8466], ["La", 0.4961, 0.6105, 0.932], ["O", 0.097, 0.4639, 0.8083], ["O", 0.9974, 0.9876, 0.6308], ["O", 0.4963, 0.4775, 0.9663], ["N", 0.0025, 0.5286, 0.6324], ["O", 0.8213, 0.3418, 0.8412], ["La", 0.9089, 0.8299, 0.7913], ["O", 0.0166, 0.5, 0.9638], ["La", 0.4842, 0.6224, 0.6627], ["La", 0.1846, 0.6873, 0.9279], ["O", 0.4072, 0.0866, 0.7588], ["O", 0.6531, 0.3615, 0.7431], ["O", 0.0401, 0.3899, 0.7408]]}, "structure_after_r2scan": {"lattice_angstrom": [[9.228, 5.328, 0.0], [-9.228, 5.328, 0.0], [0.0, 0.0, 46.121]], "sites_fractional": [["Si", 0.0058, 0.5104, 0.5971], ["Si", 0.1668, 0.8364, 0.5951], ["Si", 0.0014, 0.0093, 0.5944], ["Si", 0.1636, 0.3368, 0.5942], ["Si", 0.3357, 0.6676, 0.5954], ["Si", 0.3333, 0.1694, 0.5962], ["Si", 0.4965, 0.493, 0.5938], ["Si", 0.6688, 0.837, 0.5962], ["Si", 0.4974, 0.0003, 0.5945], ["Si", 0.6677, 0.3302, 0.5936], ["Si", 0.8306, 0.6653, 0.5847], ["Si", 0.834, 0.1707, 0.5936], ["C", 0.1699, 0.6718, 0.5813], ["C", 0.3313, 0.0023, 0.5813], ["C", 0.1684, 0.1712, 0.581], ["C", 0.3331, 0.5001, 0.5808], ["C", 0.502, 0.8345, 0.5814], ["C", 0.501, 0.3313, 0.5803], ["C", 0.6633, 0.6669, 0.5811], ["C", 0.833, 0.0021, 0.581], ["C", 0.6658, 0.1647, 0.5799], ["C", 0.835, 0.5006, 0.5805], ["C", 0.9983, 0.8365, 0.5809], ["C", 0.9992, 0.3387, 0.5805], ["Si", 0.1679, 0.6673, 0.5404], ["Si", 0.3334, 0.0004, 0.5403], ["Si", 0.1671, 0.168, 0.54], ["Si", 0.3325, 0.4993, 0.54], ["Si", 0.5005, 0.8339, 0.5403], ["Si", 0.4991, 0.3316, 0.5398], ["Si", 0.665, 0.6667, 0.5389], ["Si", 0.8328, 0.0008, 0.54], ["Si", 0.6659, 0.1656, 0.5396], ["Si", 0.834, 0.499, 0.5389], ["Si", 0.0006, 0.8346, 0.5389], ["Si", 0.0002, 0.3349, 0.54], ["C", 0.1667, 0.5, 0.5261], ["C", 0.3333, 0.8333, 0.5261], ["C", 0.1667, 1.0, 0.5261], ["C", 0.3333, 0.3333, 0.5261], ["C", 0.5, 0.6667, 0.5261], ["C", 0.5, 0.1667, 0.5261], ["C", 0.6667, 0.5, 0.5261], ["C", 0.8333, 0.8333, 0.5261], ["C", 0.6667, 1.0, 0.5261], ["C", 0.8333, 0.3333, 0.5261], ["C", 0.0, 0.6667, 0.5261], ["C", 0.0, 0.1667, 0.5261], ["Si", 0.1667, 0.5, 0.485], ["Si", 0.3333, 0.8333, 0.485], ["Si", 0.1667, 1.0, 0.485], ["Si", 0.3333, 0.3333, 0.485], ["Si", 0.5, 0.6667, 0.485], ["Si", 0.5, 0.1667, 0.485], ["Si", 0.6667, 0.5, 0.485], ["Si", 0.8333, 0.8333, 0.485], ["Si", 0.6667, 1.0, 0.485], ["Si", 0.8333, 0.3333, 0.485], ["Si", 0.0, 0.6667, 0.485], ["Si", 0.0, 0.1667, 0.485], ["C", 0.1667, 0.6667, 0.4713], ["C", 0.3333, 0.0, 0.4713], ["C", 0.1667, 0.1667, 0.4713], ["C", 0.3333, 0.5, 0.4713], ["C", 0.5, 0.8333, 0.4713], ["C", 0.5, 0.3333, 0.4713], ["C", 0.6667, 0.6667, 0.4713], ["C", 0.8333, 0.0, 0.4713], ["C", 0.6667, 0.1667, 0.4713], ["C", 0.8333, 0.5, 0.4713], ["C", 0.0, 0.8333, 0.4713], ["C", 0.0, 0.3333, 0.4713], ["Si", 0.1667, 0.6667, 0.4304], ["Si", 0.3333, 0.0, 0.4304], ["Si", 0.1667, 0.1667, 0.4304], ["Si", 0.3333, 0.5, 0.4304], ["Si", 0.5, 0.8333, 0.4304], ["Si", 0.5, 0.3333, 0.4304], ["Si", 0.6667, 0.6667, 0.4304], ["Si", 0.8333, 0.0, 0.4304], ["Si", 0.6667, 0.1667, 0.4304], ["Si", 0.8333, 0.5, 0.4304], ["Si", 0.0, 0.8333, 0.4304], ["Si", 0.0, 0.3333, 0.4304], ["C", 1.0, 0.5, 0.4169], ["C", 0.1667, 0.8333, 0.4169], ["C", 0.0, 0.0, 0.4169], ["C", 0.1667, 0.3333, 0.4169], ["C", 0.3333, 0.6667, 0.4169], ["C", 0.3333, 0.1667, 0.4169], ["C", 0.5, 0.5, 0.4169], ["C", 0.6667, 0.8333, 0.4169], ["C", 0.5, 1.0, 0.4169], ["C", 0.6667, 0.3333, 0.4169], ["C", 0.8333, 0.6667, 0.4169], ["C", 0.8333, 0.1667, 0.4169], ["Si", 1.0, 0.5, 0.3758], ["Si", 0.1667, 0.8333, 0.3758], ["Si", 0.0, 0.0, 0.3758], ["Si", 0.1667, 0.3333, 0.3758], ["Si", 0.3333, 0.6667, 0.3758], ["Si", 0.3333, 0.1667, 0.3758], ["Si", 0.5, 0.5, 0.3758], ["Si", 0.6667, 0.8333, 0.3758], ["Si", 0.5, 1.0, 0.3758], ["Si", 0.6667, 0.3333, 0.3758], ["Si", 0.8333, 0.6667, 0.3758], ["Si", 0.8333, 0.1667, 0.3758], ["C", 0.1667, 0.6667, 0.3621], ["C", 0.3333, 0.0, 0.3621], ["C", 0.1667, 0.1667, 0.3621], ["C", 0.3333, 0.5, 0.3621], ["C", 0.5, 0.8333, 0.3621], ["C", 0.5, 0.3333, 0.3621], ["C", 0.6667, 0.6667, 0.3621], ["C", 0.8333, 0.0, 0.3621], ["C", 0.6667, 0.1667, 0.3621], ["C", 0.8333, 0.5, 0.3621], ["C", 0.0, 0.8333, 0.3621], ["C", 0.0, 0.3333, 0.3621], ["H", 0.1667, 0.6667, 0.3389], ["H", 0.3333, 0.0, 0.3389], ["H", 0.1667, 0.1667, 0.3389], ["H", 0.3333, 0.5, 0.3389], ["H", 0.5, 0.8333, 0.3389], ["H", 0.5, 0.3333, 0.3389], ["H", 0.6667, 0.6667, 0.3389], ["H", 0.8333, 0.0, 0.3389], ["H", 0.6667, 0.1667, 0.3389], ["H", 0.8333, 0.5, 0.3389], ["H", 0.0, 0.8333, 0.3389], ["H", 0.0, 0.3333, 0.3389], ["Si", 0.0008, 0.5008, 0.9981], ["Si", 0.1674, 0.837, 0.9972], ["Si", 0.9984, 0.005, 0.9995], ["Si", 0.1683, 0.3333, 0.0092], ["Si", 0.3335, 0.6666, 0.9994], ["Si", 0.332, 0.1685, 0.0004], ["Si", 0.5015, 0.4939, 0.001], ["Si", 0.6665, 0.8304, 0.9986], ["Si", 0.5003, 0.9982, 0.0004], ["Si", 0.6603, 0.3259, 0.999], ["Si", 0.829, 0.6603, 0.9984], ["Si", 0.8303, 0.1636, 0.999], ["C", 0.166, 0.6677, 0.0121], ["C", 0.3325, 0.0003, 0.013], ["C", 0.1657, 0.1656, 0.0151], ["C", 0.3353, 0.5007, 0.0141], ["C", 0.4991, 0.8308, 0.0135], ["C", 0.4992, 0.3296, 0.0147], ["C", 0.6663, 0.6638, 0.0136], ["C", 0.8316, 0.9998, 0.0136], ["C", 0.6669, 0.1651, 0.0137], ["C", 0.8319, 0.4952, 0.0122], ["C", 0.9982, 0.8335, 0.0115], ["C", 0.9993, 0.3329, 0.0128], ["Si", 0.1664, 0.6679, 0.0536], ["Si", 0.3333, 0.9998, 0.054], ["Si", 0.1664, 0.1656, 0.0559], ["Si", 0.3346, 0.5011, 0.0556], ["Si", 0.4998, 0.8331, 0.0541], ["Si", 0.5008, 0.3325, 0.0548], ["Si", 0.6672, 0.6663, 0.0541], ["Si", 0.832, 0.9992, 0.0541], ["Si", 0.6665, 0.166, 0.0543], ["Si", 0.8329, 0.4994, 0.0536], ["Si", 0.9991, 0.833, 0.0533], ["Si", 0.9989, 0.3331, 0.0552], ["C", 0.1667, 0.5, 0.0681], ["C", 0.3333, 0.8333, 0.0681], ["C", 0.1667, 1.0, 0.0681], ["C", 0.3333, 0.3333, 0.0681], ["C", 0.5, 0.6667, 0.0681], ["C", 0.5, 0.1667, 0.0681], ["C", 0.6667, 0.5, 0.0681], ["C", 0.8333, 0.8333, 0.0681], ["C", 0.6667, 1.0, 0.0681], ["C", 0.8333, 0.3333, 0.0681], ["C", 0.0, 0.6667, 0.0681], ["C", 0.0, 0.1667, 0.0681], ["Si", 0.1667, 0.5, 0.1092], ["Si", 0.3333, 0.8333, 0.1092], ["Si", 0.1667, 1.0, 0.1092], ["Si", 0.3333, 0.3333, 0.1092], ["Si", 0.5, 0.6667, 0.1092], ["Si", 0.5, 0.1667, 0.1092], ["Si", 0.6667, 0.5, 0.1092], ["Si", 0.8333, 0.8333, 0.1092], ["Si", 0.6667, 1.0, 0.1092], ["Si", 0.8333, 0.3333, 0.1092], ["Si", 0.0, 0.6667, 0.1092], ["Si", 0.0, 0.1667, 0.1092], ["C", 0.1667, 0.6667, 0.1229], ["C", 0.3333, 0.0, 0.1229], ["C", 0.1667, 0.1667, 0.1229], ["C", 0.3333, 0.5, 0.1229], ["C", 0.5, 0.8333, 0.1229], ["C", 0.5, 0.3333, 0.1229], ["C", 0.6667, 0.6667, 0.1229], ["C", 0.8333, 0.0, 0.1229], ["C", 0.6667, 0.1667, 0.1229], ["C", 0.8333, 0.5, 0.1229], ["C", 0.0, 0.8333, 0.1229], ["C", 0.0, 0.3333, 0.1229], ["Si", 0.1667, 0.6667, 0.1638], ["Si", 0.3333, 0.0, 0.1638], ["Si", 0.1667, 0.1667, 0.1638], ["Si", 0.3333, 0.5, 0.1638], ["Si", 0.5, 0.8333, 0.1638], ["Si", 0.5, 0.3333, 0.1638], ["Si", 0.6667, 0.6667, 0.1638], ["Si", 0.8333, 0.0, 0.1638], ["Si", 0.6667, 0.1667, 0.1638], ["Si", 0.8333, 0.5, 0.1638], ["Si", 0.0, 0.8333, 0.1638], ["Si", 0.0, 0.3333, 0.1638], ["C", 1.0, 0.5, 0.1773], ["C", 0.1667, 0.8333, 0.1773], ["C", 0.0, 0.0, 0.1773], ["C", 0.1667, 0.3333, 0.1773], ["C", 0.3333, 0.6667, 0.1773], ["C", 0.3333, 0.1667, 0.1773], ["C", 0.5, 0.5, 0.1773], ["C", 0.6667, 0.8333, 0.1773], ["C", 0.5, 1.0, 0.1773], ["C", 0.6667, 0.3333, 0.1773], ["C", 0.8333, 0.6667, 0.1773], ["C", 0.8333, 0.1667, 0.1773], ["Si", 1.0, 0.5, 0.2184], ["Si", 0.1667, 0.8333, 0.2184], ["Si", 0.0, 0.0, 0.2184], ["Si", 0.1667, 0.3333, 0.2184], ["Si", 0.3333, 0.6667, 0.2184], ["Si", 0.3333, 0.1667, 0.2184], ["Si", 0.5, 0.5, 0.2184], ["Si", 0.6667, 0.8333, 0.2184], ["Si", 0.5, 1.0, 0.2184], ["Si", 0.6667, 0.3333, 0.2184], ["Si", 0.8333, 0.6667, 0.2184], ["Si", 0.8333, 0.1667, 0.2184], ["C", 0.1667, 0.6667, 0.232], ["C", 0.3333, 0.0, 0.232], ["C", 0.1667, 0.1667, 0.232], ["C", 0.3333, 0.5, 0.232], ["C", 0.5, 0.8333, 0.232], ["C", 0.5, 0.3333, 0.232], ["C", 0.6667, 0.6667, 0.232], ["C", 0.8333, 0.0, 0.232], ["C", 0.6667, 0.1667, 0.232], ["C", 0.8333, 0.5, 0.232], ["C", 0.0, 0.8333, 0.232], ["C", 0.0, 0.3333, 0.232], ["H", 0.1667, 0.6667, 0.2552], ["H", 0.3333, 0.0, 0.2552], ["H", 0.1667, 0.1667, 0.2552], ["H", 0.3333, 0.5, 0.2552], ["H", 0.5, 0.8333, 0.2552], ["H", 0.5, 0.3333, 0.2552], ["H", 0.6667, 0.6667, 0.2552], ["H", 0.8333, 0.0, 0.2552], ["H", 0.6667, 0.1667, 0.2552], ["H", 0.8333, 0.5, 0.2552], ["H", 0.0, 0.8333, 0.2552], ["H", 0.0, 0.3333, 0.2552], ["La", 0.1097, 0.6023, 0.7663], ["O", 0.4934, 0.0015, 0.6296], ["La", 0.065, 0.287, 0.9346], ["O", 0.0107, 0.0367, 0.9648], ["O", 0.9888, 0.0316, 0.759], ["La", 0.4159, 0.1056, 0.9329], ["O", 0.5258, 0.3306, 0.8002], ["O", 0.315, 0.174, 0.9657], ["O", 0.9299, 0.8131, 0.8429], ["La", 0.1608, 0.1915, 0.6671], ["O", 0.682, 0.3243, 0.6281], ["O", 0.1977, 0.6908, 0.866], ["O", 0.5831, 0.1598, 0.6973], ["O", 0.3437, 0.6634, 0.6305], ["O", 0.2133, 0.1044, 0.808], ["O", 0.173, 0.8438, 0.9616], ["La", 0.1079, 0.2511, 0.7886], ["La", 0.5442, 0.3212, 0.6629], ["La", 0.4412, 0.7327, 0.7307], ["O", 0.7012, 0.5209, 0.8774], ["O", 0.1459, 0.8378, 0.63], ["O", 0.4733, 0.8185, 0.6828], ["O", 0.7175, 0.5934, 0.6736], ["La", 0.1105, 0.0569, 0.8595], ["La", 0.8356, 0.1829, 0.8698], ["O", 0.5066, 0.0015, 0.9653], ["O", 0.7002, 0.603, 0.7723], ["O", 0.8341, 0.1771, 0.7933], ["La", 0.6707, 0.7406, 0.8577], ["O", 0.039, 0.7924, 0.6912], ["O", 0.5374, 0.5752, 0.7168], ["La", 0.7813, 0.6085, 0.722], ["Al", 0.385, 0.1406, 0.7944], ["O", 0.8442, 0.1819, 0.6296], ["Al", 0.115, 0.4341, 0.7098], ["O", 0.4979, 0.4818, 0.6287], ["Al", 0.8818, 0.3495, 0.8068], ["O", 0.9741, 0.0164, 0.6957], ["O", 0.6283, 0.207, 0.8965], ["Al", 0.3713, 0.3969, 0.7232], ["O", 0.6423, 0.9474, 0.7453], ["La", 0.9082, 0.8465, 0.9333], ["N", 0.3111, 0.4057, 0.7598], ["La", 0.8032, 0.4376, 0.9278], ["La", 0.4739, 0.5645, 0.793], ["N", 0.1834, 0.6267, 0.7162], ["O", 0.332, 0.6501, 0.9642], ["O", 0.1425, 0.336, 0.6299], ["Al", 0.6724, 0.4253, 0.7764], ["O", 0.6807, 0.806, 0.8066], ["La", 0.5576, 0.3052, 0.8565], ["La", 0.6676, 0.9888, 0.9317], ["O", 0.8464, 0.4609, 0.7846], ["O", 0.9824, 0.6944, 0.9075], ["Al", 0.4933, 0.198, 0.7265], ["La", 0.9187, 0.7963, 0.6535], ["O", 0.8227, 0.6443, 0.963], ["O", 0.4124, 0.8832, 0.912], ["O", 0.0647, 0.2303, 0.8443], ["O", 0.0064, 0.7608, 0.7553], ["O", 0.4554, 0.0626, 0.819], ["O", 0.2683, 0.4273, 0.6949], ["La", 0.9453, 0.6062, 0.8615], ["N", 0.3577, 0.2286, 0.706], ["La", 0.208, 0.4767, 0.8614], ["O", 0.2713, 0.4867, 0.91], ["N", 0.9672, 0.3836, 0.8999], ["O", 0.3297, 0.1087, 0.8799], ["N", 0.6722, 0.8289, 0.9621], ["O", 0.6219, 0.9455, 0.8536], ["O", 0.3772, 0.7331, 0.7796], ["La", 0.8624, 0.1134, 0.7294], ["O", 0.9734, 0.0905, 0.9015], ["La", 0.6467, 0.036, 0.664], ["O", 0.6411, 0.3074, 0.9637], ["La", 0.5978, 0.9681, 0.7959], ["O", 0.3346, 0.1813, 0.6316], ["La", 0.1358, 0.9752, 0.7286], ["O", 0.987, 0.31, 0.6825], ["O", 0.6956, 0.8006, 0.9045], ["O", 0.678, 0.8312, 0.6319], ["Al", 0.9875, 0.3471, 0.6451], ["La", 0.206, 0.7162, 0.6657], ["O", 0.8388, 0.1758, 0.9635], ["La", 0.4001, 0.9229, 0.864], ["O", 0.4404, 0.5386, 0.8439], ["La", 0.4979, 0.6172, 0.9331], ["O", 0.0746, 0.4538, 0.8094], ["O", 0.0057, 0.0151, 0.6296], ["O", 0.4903, 0.4746, 0.9664], ["N", 0.0115, 0.5184, 0.6339], ["O", 0.7985, 0.3475, 0.8402], ["La", 0.8964, 0.8299, 0.7913], ["O", 0.0058, 0.4914, 0.9625], ["La", 0.5033, 0.6313, 0.6638], ["La", 0.1868, 0.6804, 0.9277], ["O", 0.3939, 0.0902, 0.7574], ["O", 0.6392, 0.3642, 0.74], ["O", 0.0225, 0.3483, 0.7425]]}, "definitions": "The barrier for holes is the channel's valence edge less the insulator's, and that for electrons is the insulator's conduction edge less the channel's. By our own rule, the glass's valence edge passes over one filled level for every 20 anions, which in oxides usually puts it 0.2 to 0.7 eV under the highest, and with nitrogen can put it further. Its conduction edge passes over up to as many empty levels that are spread over fewer than ten atoms.", "run_times": ["r²SCAN and HSE06 on the channel's crystal (8 atoms): 8 s on 16 vCPUs (Intel Xeon).", "melt, quench and vibrations of the glass with PET-MAD, 6 runs (97 atoms): 1,445 to 1,793 s each on 4 vCPUs (AMD EPYC).", "r²SCAN relaxation of the glass in the DFT code, 6 runs (97 atoms): 278 to 640 s each on 16 vCPUs (AMD EPYC, Intel Xeon).", "levels of the glass in the DFT code, once with HSE06 and twice with dielectric-dependent PBE0, 6 runs (97 atoms): 256 to 972 s each on 16 vCPUs (AMD EPYC, Intel Xeon).", "melt and quench of the insulator on the channel with PET-MAD, 10 runs (267 atoms): 594 to 1,360 s each on 16 vCPUs (AMD EPYC, Intel Xeon).", "r²SCAN relaxation of the stack in the DFT code, 10 runs (363 atoms): 257 to 464 s each on 16 vCPUs (AMD EPYC, Intel Xeon)."]}